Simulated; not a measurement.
{"fragment": "H", "formula": "H", "covered_by": "F*, 12 in the cell, or 11.7 a nm²", "face": "IrAl(110)", "about": "Part of a network of reactions for the thermal atomic layer deposition of IrAl on itself. The slab was cut from the crystal at rev-vdW-DF2's lattice (a = 3.006 Å), and is 6.5 Å thick, with its lowest 50% of atoms held and Al and Ir outermost. In rev-vdW-DF2 it had the lowest surface energy, by only 1 to 3%, of 8 endings of 5 low-index faces that aren't polar, each in its smallest cell, at chemical potentials midway between those of the film's equilibria with its two neighbouring solids. In rev-vdW-DF2's tests of this slab with Cl, CO and an adatom, a finer k-mesh than the energies' moved an energy of adsorption by up to 0.04 eV (2.2%), a wider cell (where the site was the same) by 0.02 eV (1.0%), and more held layers by 0.08 eV (4.1%), where the percentages are of those energies' mean size.", "method": "Plane-wave PAW DFT in our DFT code. rev-vdW-DF2 made the structures and vibrations, from starts that learned potentials proposed, and r²SCAN+rVV10, optB88-vdW and RPBE are single points on those structures. optB88-vdW is close kin to rev-vdW-DF2, so their agreement shows little. RPBE has no dispersion, so it binds large fragments too weakly, to the slab and to each other. A star marks what is adsorbed. Energies are electronic, with no zero-point energy unless they say so. PET-MAD ran with D3 dispersion. The slab is Al32Ir32, with its lowest 32 atoms held, in a cell of 1.02 nm² by 22.5 Å, with a dipole correction. Its k-mesh is 2×2 shifted for structures and 3×3 for energies, which are extrapolated from a Gaussian smearing of 0.2 eV. Each energy had a search for lower electronic states. rev-vdW-DF2's also tested for a magnet, and the other methods have spin only where it found one. In a bond or a structure the slab's atoms are marked (s) and the layer's (l), and z is from the slab's highest atom under the layer alone. Atoms count as bonded within 1.22 times the sum of their covalent radii plus 0.1 Å, and hollows of different stacking aren't told apart. Wavenumbers are with the slab held still, so by the reduced mass the stretch of a bond to one of its atoms is too low, by up to about half where that atom is much the lighter. The layer is held still too, so the stretch of a heavy atom's bond to one of its light atoms can be several times too low. The layer's copies are spectators, and whatever the equation names is added to them. Every structure has that same count, which stay whole on the slab but are arranged anew, and its energy is taken against the layer alone, as its own search arranged it, which needn't be the lowest way. What is added can squeeze the spectators into the rest of a small cell, which can cost more than on a wide face at this coverage. Only a metal atom that is added, bare or in a complex, may bond to spectators, and not if one of its ligands is their like. Any other bond to one counts as another species, and so as another step. Whether such a layer would form, or last at a process's temperature, isn't tested here.", "the_layer_alone_in_rev-vdW-DF2": {"copies_by_their_bonds": {"F to 1 Al": 4, "F to 1 Al and 1 Ir": 4, "F to 2 Al": 3, "F to 2 Al and 1 Ir": 1}, "it_rebuilds_the_face": "It moves atoms of the slab by up to about 1.8 Å."}, "known_errors": ["Against 9 binding energies of H, O and small molecules on Ru, Rh and Ir, derived from measurements, the mean absolute error was 0.33 eV (29% of the mean size) in rev-vdW-DF2, 0.49 (43%) in r²SCAN+rVV10, 0.33 (29%) in optB88-vdW and 0.29 (25%) in RPBE. In rev-vdW-DF2, all of them were too strong. RPBE's error is mostly that of NH₃ and two alkanes, which it binds too weakly or not at all. In rev-vdW-DF2, 7 differences between them of over 0.2 eV (0.61 on average) were 25% off, and 100% had the right sign. So rev-vdW-DF2 missed our pass mark (0.2 eV and 25%, with differences under 50% off and 85% right in sign). Trends between faces are barely tested. No measured case had a halogen, a precursor or a large ligand, or was on Mo or a compound.", "That check is of clean faces. Among spectators only two values were checked, water's binding among O on Ru and CO's barrier to burning among O on Rh (with 0.44 of a layer, against the measured 0.5), and the mean absolute error was 0.18 eV (20% of the mean size) in rev-vdW-DF2, 0.33 (37%) in r²SCAN+rVV10, 0.18 (21%) in optB88-vdW and 0.27 (30%) in RPBE. These are too few for a pass.", "A lower arrangement may exist. A fragment that is no step's reactant has seldom had such a start.", "Of 161 random states and tops on covered faces, a search twice as long from another seed found one lower by over 0.1 eV for 29 (18%), by 1.12 eV at most, and only a higher one for 25. It found one for 1 of the 2 that had none.", "In 14 random cases with no spin in the narrower cells, VASP's r²SCAN+rVV10 gave the saddles' heights over their two ends within 0.008 eV of this program's on average (1.0% of their mean size), and 0.04 eV at worst."], "search": "The learned potential PET-MAD relaxed 128 starts, and then 64 changes to the lowest. Some were set aside, as one of the slab's atoms left its site (2 starts); it bonded to a spectator (2 starts). Another learned potential relaxed the lowest again. DFT relaxed 5 of the proposed structures.", "reaction": "0.5 H2(g) → H*", "its_energy_eV": {"covered": {"rev-vdW-DF2": -0.81, "r²SCAN+rVV10": -1.14, "optB88-vdW": -0.72, "RPBE": -0.61, "range": "0.53 eV, 65% of their mean size (0.42 eV without RPBE)", "signs": "agree"}, "clean": {"rev-vdW-DF2": -0.62, "r²SCAN+rVV10": -0.73, "optB88-vdW": -0.57, "RPBE": -0.52}}, "rise_from_the_clean_face_eV": {"rev-vdW-DF2": -0.19, "r²SCAN+rVV10": -0.4, "optB88-vdW": -0.14, "RPBE": -0.1, "range": "0.30 eV, 145% of their mean size (0.26 eV without RPBE)", "signs": "agree"}, "in_rev-vdW-DF2": {"bonded": "H to 1 Ir", "bonded_on_the_clean_face": "H to 1 Ir", "bonds_to_the_slab_Å": {"H1–Ir(s)": [1.62]}, "bader_charge_e": -0.11, "work_function_eV": {"the_layer_alone": 7.13, "with_it": 7.09}, "wavenumbers_cm-1": "380 574 2048", "to_the_nearest_spectators_Å": ["H1–F(l) 2.55", "H1–F(l) 2.77", "H1–F(l) 2.80"], "structure_Å": "H1 0.00 0.00 -0.10; Ir(s) 0.15 0.13 -1.71; F(l) 0.34 2.04 1.39; F(l) -2.04 1.87 -0.20; F(l) -2.71 -0.54 0.39"}, "notes_on_the_results": {"doubts": ["H*, with the layer, moves an atom of the slab by about 1.97 Å, so it doesn't simply lie on the face as that was cut."]}, "run_times": ["a search for a fragment's layers with the learned potential PET-MAD (84 atoms): 1,885 s on 16 vCPUs (AMD EPYC).", "anneals by molecular dynamics, and relaxations with a learned potential, and not DFT (76 atoms): 92 s on one shared H100.", "relaxations with a learned potential, and not DFT, 2 runs (76 to 77 atoms): 2 s each on one shared H100.", "rev-vdW-DF2 relaxation of a slab in our DFT code, 10 runs (76 to 77 atoms): 45 to 139 s each on 16 vCPUs (AMD EPYC, Intel Xeon).", "rev-vdW-DF2 single point on a slab in our DFT code, with a search for lower electronic states, 3 runs (76 to 77 atoms): 18 to 270 s each on 16 vCPUs (AMD EPYC).", "a search for a fragment's poses with the learned potential PET-MAD (65 atoms): 64 s on 16 vCPUs (Intel Xeon).", "a search for a fragment's poses among spectators with the learned potential PET-MAD (77 atoms): 449 s on 16 vCPUs (AMD EPYC).", "r²SCAN+rVV10 single point on a slab in our DFT code, with a search for lower electronic states, 2 runs (76 to 77 atoms): 141 to 188 s each on 16 vCPUs (Intel Xeon).", "optB88-vdW single point on a slab in our DFT code, with a search for lower electronic states, 2 runs (76 to 77 atoms): 50 to 59 s each on 16 vCPUs (AMD EPYC, Intel Xeon).", "RPBE single point on a slab in our DFT code, with a search for lower electronic states, 2 runs (76 to 77 atoms): 19 to 39 s each on 16 vCPUs (AMD EPYC).", "rev-vdW-DF2 force constants of an adsorbate by finite differences in our DFT code (77 atoms): 52 s on 16 vCPUs (AMD EPYC)."]}